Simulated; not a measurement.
{"formula": "Cd4Te3S", "space_group": "Pmn2_1", "property": "point defect", "of": {"defect": "F on Te's site", "site": ["Te", "2a", 0, 0.1593, 0.6167]}, "method": {"name": "r²SCAN+rVV10 supercell at one k-point, searched from several starting structures in PBEsol, corrected for its size, and set against HSE06's band edges", "program": "VASP 6.6.1, with our DFT code for the band edges and the permittivity, and pydefect 0.10.1 for the correction"}, "notes": ["Charges from +1 to −1 were calculated, in a supercell of 48 atoms whose images lie 10.7 Å apart. There, at one mean-value k-point, away from Γ, VASP relaxed twelve defect structures with PBEsol, and then, with r²SCAN+rVV10, the best at each charge that the defect held. A relaxation stops, often at its first step in the second functional, once it is predicted to gain under 4 meV more in the first or 8 meV in the second, and that gain is counted. One that runs out of steps may have up to 50 meV left. The size correction (after Kumagai and Oba) uses a static permittivity of 9.9 to 10.5 by axis. Of two sites it is on the one that is lowest at a charge of +1, by 0.35 eV in PBEsol. Its other charges were started only there, and on another site its levels may differ.", "F₂ is taken as no richer than at 1000 K and 1 bar, and all else is at 0 K.", "Only the nearest neighbours are listed, so longer bonds may be left out.", "The remaining notes are on the crystal's structure and ground state.", "The gap in r²SCAN+rVV10 is typically 20 to 30% too narrow, by our tests.", "With spin–orbit coupling a gap in r²SCAN+rVV10 is usually too narrow, so it needn't be nearer the real one than the gap without."], "caution": "The crystal's structure or ground state is in some doubt; see the notes after the results.", "values": {"host_band_gap_eV": 1.64, "stable_charges": [1, -1], "transition_levels": [{"charges": "+1/-1", "above_valence_band_eV": 1.22, "below_conduction_band_eV": 0.42}], "formation_energy_with_fermi_level_at_valence_band_top_eV": {"+1": 0.36, "0": 1.89, "-1": 2.81}, "formation_energy_with_fermi_level_in_mid_gap_eV": 1.19, "growth_for_these_energies": {"favours_the_defect": "most", "chemical_potentials_from_elements_at_0_K_eV": {"F": -3.79, "Te": -1.03}, "in_equilibrium_with": ["the phases into which the crystal would decompose, in its place", "elemental Cd", "solid CdTe from the Materials Project", "solid CdF₂ from the Materials Project"]}, "capture_of_a_carrier": {"charge_before": -1, "captures": "hole", "zero_phonon_line_eV": 0.92, "relaxation_energy_eV": 0.45, "mean_phonon_energy_meV": 16, "huang_rhys_factor": 28.6, "classical_barrier_to_nonradiative_capture_eV": 0.13, "emission_peak_if_radiative_eV": 0.48, "emission_width_at_300_K_eV": 0.36}}, "structure": {"cell": {"a": 8.967, "b": 7.758, "c": 7.35}, "sites": [["Cd", "2a", 0, 0.1373, 0], ["Cd", "2a", 0, 0.8262, 0.4629], ["Cd", "4b", 0.2339, 0.6756, 0.0019], ["Te", "2a", 0, 0.1593, 0.6167], ["Te", "4b", 0.248, 0.3298, 0.1184], ["S", "2a", 0, 0.8284, 0.1166]], "relaxed_in": "r²SCAN+rVV10", "starting_structure": "a calculated one from the Alexandria database"}, "ground_state": {"method": "r²SCAN+rVV10", "program": "our DFT code", "energy_above_hull_meV_per_atom": 14, "magnetic_order": "none"}, "notes_on_the_results": {"notes": ["Aligned by the mean electrostatic potential, HSE06's valence-band top lies 0.24 eV below r²SCAN+rVV10's, and its conduction-band bottom 0.19 eV above r²SCAN+rVV10's, whose gap is 1.21 eV with the supercell's settings. These values leave out spin–orbit coupling, which narrows the ground state's gap by 0.19 eV. Unless it is said below, a deep level stays put while those edges move, so its depth changes by that edge's shift.", "The level (+1/−1) takes more than one electron at once (negative U), and there the charge 0 lies 0.30 eV higher.", "At a charge of +1, it has 2 Cd at 2.21 to 2.25 Å, where Te had 4 Cd at 2.83 Å (of which 2 Cd are now 3.47 to 3.85 Å away), and lies 0.6 Å off the site. At a charge of −1, it has 3 Cd at 2.25 to 2.69 Å, where Te had 4 Cd at 2.83 Å (of which 1 Cd is now 3.46 Å away), and lies 1.3 Å off the site, and 2 Cd atoms have moved 0.9 to 1.0 Å towards the defect's site.", "These energies put the crystal 14 meV per atom above its competing phases of other formulas, which is within the functional's error, so it is taken as level with them, which narrows the chemical potentials' range or fixes them.", "At a charge of −1 the defect can capture a hole from the valence-band top, which frees 0.92 eV. The atoms then move, by 5.8 amu^½ Å in mass-weighted distance, and give 0.45 eV to phonons, so the emission peaks at 0.48 eV. Of that relaxation, 0.06 eV is the correction for the cell's size, mostly for the ions' polarisation beyond it. The motion and its forces are only those within the cell. By the forces that set off that motion, the phonons' mean energy is 16 meV, and so the Huang–Rhys factor is 29. That makes the band 0.20 eV wide at half its height in the cold, and 0.36 eV at 300 K. The two states' parabolas cross 0.13 eV up, which is the classical barrier to capture without light. Any error in HSE06's gap passes into these energies. This capture is at the level (0/−1), 0.92 eV above the valence-band top and 0.72 eV below the conduction-band bottom. That isn't among the levels above, since the state at a charge of 0 misses being stable by 0.30 eV where it comes nearest. In that state, with one unpaired electron and 61% of the atoms' spin on two Cd and two Te, it has 3 Cd at 2.30 to 2.44 Å, where Te had 4 Cd at 2.83 Å (of which 1 Cd is now 3.36 Å away), and lies 0.9 Å off the site, and one Cd atom has moved 0.7 Å towards the defect's site. Stiff modes rule the phonons' mean energy, so the Huang–Rhys factor is a lower bound. In our tests in GaN, this method's emission peaks were 0.15 to 0.9 eV too low.", "The remaining notes are on the crystal's structure and ground state.", "The ground state's band edges weren't searched for again with spin–orbit coupling, so its gap with that may be too wide."], "on_the_method": {"known_error": "Twenty donors' levels were 0.15 eV from measured ones on average, but the seven deeper than 0.1 eV were 0.4 off and the worst 1.4; formation energies were 0.5 eV off for Schottky and Frenkel pairs, nearly all in halides, and a like calculation of neutral oxygen vacancies was 0.8 eV off."}}, "run_times": {"this_property": ["Our DFT code, r²SCAN single point, 2 runs (16 atoms): 22 s (3×3×3 k-mesh) and 55 s (96 k-points) on 4 vCPUs (AMD EPYC).", "Our DFT code, r²SCAN single point with band energies (16 atoms, 3×3×3 k-mesh, bands at 57 k-points): 32 s on 16 vCPUs (AMD EPYC).", "Our DFT code, r²SCAN single point with band energies (16 atoms, 3×3×3 k-mesh, bands at 4 k-points): 27 s on 4 vCPUs (AMD EPYC).", "Our DFT code, HSE06 single point (16 atoms, 36 k-points): 2.6 min on 32 vCPUs (AMD EPYC).", "Our DFT code, r²SCAN single point with band energies (16 atoms, 54 k-points, bands at 4 k-points): 31 s on 4 vCPUs (AMD EPYC).", "Our DFT code, r²SCAN DFPT Γ-point phonons, permittivity and Born charges with their ground state (16 atoms, 54 k-points, 250-point k-mesh for the density and further k-points of its own for the field's response): 7.2 min on 16 vCPUs (AMD EPYC).", "pydefect, finite-size charge corrections, 18 runs: 2 to 3 s each on 4 vCPUs, summing to 37 s.", "Its runs, timed or not, include those on the perfect crystal, and any on an element, but not those behind its hull of competing phases."]}}